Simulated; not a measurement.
{"step": "HCHO* → CH2* + O*", "face": "NiSi₂(111)", "about": "Part of a network of reactions for the thermal atomic layer deposition of NiSi2 on itself. The slab was cut from the crystal at rev-vdW-DF2's lattice (a = 5.437 Å), and is 10.9 Å thick, with its lowest 50% of atoms held and Si outermost. In rev-vdW-DF2 it had the lowest surface energy of 18 endings of 9 low-index faces that aren't polar, each in its smallest cell, at chemical potentials midway between those of the film's equilibria with its two neighbouring solids. In rev-vdW-DF2's tests of this slab with Cl, CO and an adatom, a finer k-mesh than the energies' moved an energy of adsorption by up to 0.02 eV (2.5%), a wider cell (where the site was the same) by 0.009 eV (1.1%), and more held layers by 0.01 eV (1.2%), where the percentages are of those energies' mean size.", "method": "Plane-wave PAW DFT in our DFT code. rev-vdW-DF2 made the structures and vibrations, from starts that learned potentials proposed, and r²SCAN+rVV10, optB88-vdW and RPBE are single points on those structures. optB88-vdW is close kin to rev-vdW-DF2, so their agreement shows little, and RPBE has no dispersion, so it binds large fragments too weakly. A star marks what is adsorbed. Each fragment is alone in its cell on a clean face, where a film that grows is crowded and rough. Energies are electronic, with no zero-point energy unless they say so. The slab is Ni36Si72, with its lowest 54 atoms held, in a cell of 1.15 nm² by 27.5 Å, with a dipole correction. Its k-mesh is 2×2 shifted for structures and 3×3 shifted for energies, which are extrapolated from a Gaussian smearing of 0.2 eV. Each energy had a search for lower electronic states. rev-vdW-DF2's also tested for a magnet, and the other methods have spin only where it found one. Wavenumbers are with the slab held still, so by the reduced mass the stretch of a bond to one of its atoms is too low, by up to about half where that atom is much the lighter. Reactants and products are each at their lowest found, and apart, from runs that aren't among those timed here. Free molecules and solids were relaxed in rev-vdW-DF2 too, in cells and meshes of their own, and each method has one cutoff for them and the slab. Atoms count as bonded within 1.22 times the sum of their covalent radii plus 0.1 Å, and hollows of different stacking aren't told apart.", "search": "The learned potential PET-MAD began 18 scans and 40 guesses with the bonds half made, and refined the lowest, which it also tried at 24 other places. Another learned potential climbed from 32 copies of the lowest tops. DFT tried 1 of the lowest paths, and a lower one may exist. Moves between sites and conformers are taken to be faster than the step. One calculator jumped between all these structures, which is the likely cause of any warning on its trajectory's energy.", "known_errors": ["Against 15 barriers of small molecules on Ru, Rh, Ir and NiAl, derived from measurements (three are those of functionals that match molecular beams, one of them RPBE), the mean absolute error was 0.41 eV (46% of the mean size) in rev-vdW-DF2, 0.50 (55%) in r²SCAN+rVV10, 0.35 (39%) in optB88-vdW and 0.16 (18%) in RPBE. On average rev-vdW-DF2 put the 7 from the gas 0.56 eV (77%) too low, the 5 splittings on the surface 0.29 eV (31%) too low and the 3 recombinations 0.28 eV (22%) too high. In rev-vdW-DF2, 29 differences between them of over 0.2 eV (0.87 on average) were 58% off, and 86% had the right sign. So rev-vdW-DF2 missed our pass mark (0.2 eV and 25%, with differences under 50% off and 85% right in sign). RPBE met it. Trends between faces are barely tested. No measured case had a halogen, a precursor or a large ligand, or was on Mo or a silicide.", "A random 162 steps were searched again on PET-MAD alone, about three times as hard and from another seed. In rev-vdW-DF2 its top was over 0.1 eV lower (about 14% of a typical barrier) in 24, and that much higher in 11. Only 10 of the lower ones were converged saddles that lead to the products, and those were at most 0.5 eV lower.", "As a test of the program alone, VASP made r²SCAN+rVV10 single points on the same structures for 1099 steps of smaller fragments without spin. Its barriers differed from our DFT code's by a mean 0.004 eV (0.6% of their mean size), and by at most 0.03."], "outcome": "The top is a saddle that was converged on DFT's forces, with a negative curvature along its mode. DFT relaxations from its two sides gave the structures before and after it. Those could stop at 0.05 eV/Å, so either may be a shelf and no true minimum.", "top_above_the_reactants_eV": {"rev-vdW-DF2": 1.02, "r²SCAN+rVV10": 1.04, "optB88-vdW": 0.98, "RPBE": 1.04, "range": "0.06 eV, 6% of their mean size (0.06 eV without RPBE)"}, "top_above_the_free_molecule_eV": {"rev-vdW-DF2": -0.45, "r²SCAN+rVV10": -0.57, "optB88-vdW": -0.55, "RPBE": 0.14, "range": "0.71 eV, 166% of their mean size (0.12 eV without RPBE)", "signs": "differ, but only by RPBE's"}, "reaction_energy_eV": {"rev-vdW-DF2": 0.13, "r²SCAN+rVV10": 0.13, "optB88-vdW": 0.09, "RPBE": 0.09, "range": "0.04 eV, 36% of their mean size (0.04 eV without RPBE)", "signs": "agree"}, "rates": {"about": "By transition-state theory, at kT/h over the highest in free energy of the top and the two sides, with no tunnelling, diffusion or count of equivalent paths. Where two fragments meet, a constant is per site, and is to be multiplied by both coverages. The adsorbate's atoms vibrate harmonically on a rigid slab, with imaginary modes and those under 50 cm⁻¹ raised to that, which understates the entropy of what is loosely bound.", "°C": [200, 300, 400], "forward": {"rev-vdW-DF2_zero_point_change_to_the_top_eV": -0.09, "rev-vdW-DF2_prefactor_over_the_top_at_300_°C_per_s": "1.4e+13", "log10_rate_constant_per_s": {"rev-vdW-DF2": [3.1, 5.0, 6.2], "r²SCAN+rVV10": [2.9, 4.7, 6.1], "optB88-vdW": [3.6, 5.3, 6.6], "RPBE": [2.9, 4.8, 6.1], "range": [0.7, 0.6, 0.5], "range_without_RPBE": [0.7, 0.6, 0.5]}}, "backward": {"rev-vdW-DF2_zero_point_change_to_the_top_eV": -0.02, "rev-vdW-DF2_prefactor_over_the_top_at_300_°C_per_s": "3.8e+12", "log10_rate_constant_per_s": {"rev-vdW-DF2": [3.3, 5.0, 6.1], "r²SCAN+rVV10": [3.0, 4.7, 5.9], "optB88-vdW": [3.3, 5.0, 6.1], "RPBE": [2.7, 4.4, 5.7], "range": [0.6, 0.6, 0.4], "range_without_RPBE": [0.3, 0.3, 0.2]}}, "from_the_gas": {"about": "Of an ideal gas that is trapped at every collision, and then either leaves or takes this step, on 15 sites a nm².", "collisions_per_site_and_s_at_10_Pa": [15000.0, 13000.0, 12000.0], "log10_chance_per_collision": {"rev-vdW-DF2": [-0.1, -0.3, -0.6], "r²SCAN+rVV10": [0.0, 0.0, -0.1], "optB88-vdW": [0.0, -0.1, -0.2], "RPBE": [-5.6, -5.2, -4.9], "range": [5.6, 5.2, 4.8], "range_without_RPBE": [0.1, 0.3, 0.5]}}}, "in_rev-vdW-DF2": {"apart": {"HCHO*": "C to 1 Si; O to 1 Si", "CH2*": "C to 1 Ni and 1 Si", "O*": "O to 1 Si"}, "along_the_path": {"before": {"eV_against_the_top_on_the_structures_mesh": -1.0, "parting_C1–O4_Å": 1.45, "bonded": "C to 1 Si; O to 1 Si"}, "top": {"eV_against_the_top_on_the_structures_mesh": 0.0, "parting_C1–O4_Å": 2.17, "bonded": "C to 1 Si; O to 1 Si"}, "after": {"eV_against_the_top_on_the_structures_mesh": -0.91, "parting_C1–O4_Å": 3.19, "bonded": "C to 1 Ni and 1 Si; O to 1 Si"}}, "at_the_top": {"bonds_to_the_slab_Å": {"C1–Si(s)": [1.84], "O4–Si(s)": [1.6]}, "own_bonds_Å": {"C1–H2": 1.09, "C1–H3": 1.09}, "bader_charge_e": -1.79, "bader_charges_e": {"C1": -0.69, "H2": 0.09, "H3": 0.08, "O4": -1.27}, "work_function_eV": {"clean": 4.74, "with_it": 4.91}, "largest_move_of_a_slab_atom_Å": 0.12, "wavenumbers_cm-1": "299i 115 155 173 503 611 700 731 881 1321 3032 3134", "structure_Å": "C1 0.00 0.00 1.60; H2 0.87 0.20 2.23; H3 -0.87 -0.40 2.14; O4 0.99 -1.92 1.50; Si(s) -0.21 0.94 0.03; Si(s) 1.65 -2.34 0.10"}}, "notes": ["No barrier was sought between the gas and its adsorbed state."], "run_times": ["a search for a fragment's poses with the learned potential PET-MAD (112 atoms): 433 s on 16 vCPUs (AMD EPYC).", "a search for a step's saddles with the learned potential PET-MAD (112 atoms): 1,601 s on 16 vCPUs (AMD EPYC).", "rev-vdW-DF2 search for a saddle and its ends in our DFT code, with the learned potential PET-MAD choosing the steps (112 atoms): 522 s on 16 vCPUs (AMD EPYC).", "rev-vdW-DF2 relaxation of a slab in our DFT code (108 atoms): 33 s on 16 vCPUs (AMD EPYC).", "rev-vdW-DF2 single point on a slab in our DFT code, with a search for lower electronic states, 3 runs (108 to 112 atoms): 26 to 394 s each on 16 vCPUs (AMD EPYC).", "r²SCAN+rVV10 single point on a slab in our DFT code, with a search for lower electronic states, 2 runs (108 to 112 atoms): 128 to 261 s each on 16 vCPUs (AMD EPYC).", "optB88-vdW single point on a slab in our DFT code, with a search for lower electronic states, 2 runs (108 to 112 atoms): 47 to 75 s each on 16 vCPUs (AMD EPYC).", "RPBE single point on a slab in our DFT code, with a search for lower electronic states, 2 runs (108 to 112 atoms): 45 to 54 s each on 16 vCPUs (AMD EPYC).", "searches for saddles and their ends with a learned potential, and not DFT (112 atoms): 13 s on one shared H100.", "rev-vdW-DF2 force constants of an adsorbate by finite differences in our DFT code (112 atoms): 620 s on 16 vCPUs (AMD EPYC)."]}